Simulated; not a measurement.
{"title": "Ga in place of In, by its depth in InSb(110)", "sort": "surface segregation", "process": "epitaxy on InSb from the vapour, or its doping, pretreatment or contamination", "equation": "Ga (deep) + In (shallow) → Ga (shallow) + In (deep)", "surface": "InSb(110): unreconstructed, and the face of cleavage rather than the usual one of growth. It is clean.", "series": [{"series": "surface segregation, as the crystal changes (dopant: Ga; its sublattice: cation sites; face: (110); cover: none)", "what_changes": "the crystal", "here": "InSb"}, {"series": "surface segregation, as the dopant changes (its sublattice: cation sites; crystal: InSb; face: (110); cover: none)", "what_changes": "the dopant", "here": "Ga"}], "method": {"slab": "The slab has 9 atomic layers, and was built at the bulk's r²SCAN+rVV10 lattice constants. Its lowest layer is held, as is the underside's ending of H. The top's reconstruction and cover were chosen, and weren't tested against others. The dopant was relaxed from the lattice's sites. No other form, such as an interstitial, was searched for. For this record DFT relaxed all but the 24 held atoms of the slab's 120 (GaIn₅₃Sb₅₄H₁₂), in a periodic cell of 13.83 by 13.04 Å at 90° (1.80 nm²) that is 32.5 Å high.", "dft": "Plane-wave PAW DFT in our DFT code, with a cutoff of 510 eV (around which the plane waves fade out), a 2×2 mesh of k-points shifted from Γ by 0.5 and 0.5 of a step, Gaussian smearing of 0.02 eV and a dipole correction. Structures were converged on r²SCAN+rVV10's own forces, to 0.03 eV/Å unless a doubt says otherwise, by our optimiser, in which a learned potential only chooses the next point. Each energy is then a single point with a search for lower electronic states, magnetic ones included. The values in HSE06-D3(BJ), rev-vdW-DF2, RPBE and ωB97M-V are such single points on r²SCAN+rVV10's structures, and not those methods' own minima or saddles. RPBE has no dispersion term, so can put a state that dispersion binds, as it does a large adsorbed molecule, far too high.", "search": "Each slab was relaxed by DFT from the built lattice, with no search for rebuilt forms, so a lower form may exist."}, "known_errors": ["This sort of step missed our check against measurements. Against 6 measured segregation enthalpies on Si(001) and Ge(001), r²SCAN+rVV10 was off by 0.29 eV on average (53% of their mean size), and too low in 4. On the same structures the error was 0.30 eV (53%) in HSE06-D3(BJ), 0.26 eV (47%) in rev-vdW-DF2, 0.28 eV (51%) in RPBE. Of 9 differences over 0.3 eV between those cases, r²SCAN+rVV10 had the right sign in 8, and was off by 0.39 eV (72%) on average. The references are all one laboratory's, from growth that may not have reached equilibrium, and no compound was checked.", "On our structures, mostly of non-metals, VASP's single points repeated 133 of r²SCAN+rVV10's barriers to 0.008 eV on average (1% of their mean size), and 159 reaction energies to 0.012 eV (1%). A finer k-mesh moved such values by under 0.01 eV on average (under 1%), and by 0.17 eV at most.", "Segregation energies can depend more on the k-mesh than that average, where the dopant gives a carrier. A dopant can also give its carrier to the surface's own states, and its energy then needn't have levelled off by the deep reference's layer.", "Energies are electronic ones, extrapolated to no smearing, with no zero-point, thermal or entropy terms and no spin–orbit coupling. They hold for this slab and coverage, and the slab's size wasn't varied for this case."], "values": [{"quantity": "segregation energy to the top atomic layer", "definition": "The neutral slab's energy with the Ga atom there, less that with it in the sixth atomic layer, so it's negative where the shallower site is favoured. There is one Ga atom to 180 Å² of the face, so neither state is the dilute bulk's.", "eV": {"r²SCAN+rVV10": 0.06, "HSE06-D3(BJ)": 0.05, "rev-vdW-DF2": 0.07, "RPBE": 0.07, "ωB97M-V": 0.0}, "agreement": "The slab's 4 methods with dispersion span 0.07 eV. RPBE, without dispersion, has the same sign as r²SCAN+rVV10."}, {"quantity": "segregation energy to the second atomic layer", "definition": "As for the value before, at this site.", "eV": {"r²SCAN+rVV10": 0.0, "HSE06-D3(BJ)": -0.01, "rev-vdW-DF2": 0.02, "RPBE": 0.03, "ωB97M-V": -0.01}, "agreement": "The slab's 4 methods with dispersion lie on both sides of zero, and span 0.03 eV."}, {"quantity": "segregation energy to the third atomic layer", "definition": "As for the value before, at this site.", "eV": {"r²SCAN+rVV10": -0.01, "HSE06-D3(BJ)": -0.01, "rev-vdW-DF2": -0.02, "RPBE": -0.02, "ωB97M-V": -0.01}, "agreement": "The slab's 4 methods with dispersion agree on the sign, and span 0.01 eV."}, {"quantity": "segregation energy to the fourth atomic layer", "definition": "As for the value before, at this site.", "eV": {"r²SCAN+rVV10": 0.0, "HSE06-D3(BJ)": 0.0, "rev-vdW-DF2": 0.0, "RPBE": 0.01, "ωB97M-V": 0.0}, "agreement": "The slab's 4 methods with dispersion span 0.00 eV."}], "states": {"about": "All of these are r²SCAN+rVV10's, unless a key names another method. An atom's number is its place in the cell, and a bonded neighbour is any atom within about 1.3 times the sum of the covalent radii, which at a saddle can be a mere contact. A slab's gap and edges are those of the whole thin slab at its k-points, surface states and underside included, so they aren't the material's own. Those points omit Γ, so they can overstate even the slab's gap, and serve only to compare states. The dipole is the whole cell's, and is positive where its positive end is on top.", "each": [{"state": "Ga in the top atomic layer", "formula": "GaIn₅₃Sb₅₄H₁₂", "forms_relaxed_by_dft": 1, "bonded_neighbours_Å": {"Ga8": "Sb20 2.63, Sb5 2.65, Sb4 2.65"}, "bader_charges_e": {"Ga8": 0.33}, "gap_eV": {"r²SCAN+rVV10": 1.26, "HSE06-D3(BJ)": 1.57}, "band_edges_from_the_vacuum_eV": {"r²SCAN+rVV10": {"highest_filled": -4.92, "lowest_empty": -3.66}, "HSE06-D3(BJ)": {"highest_filled": -5.04, "lowest_empty": -3.47}}, "dipole_e_Å": 0.22, "positions_Å": "Sb4 2.46 4.68 26.07; Sb5 6.76 4.68 26.07; Ga8 4.61 5.96 25.21; Sb20 4.61 8.01 23.56"}, {"state": "Ga in the second atomic layer", "formula": "GaIn₅₃Sb₅₄H₁₂", "forms_relaxed_by_dft": 1, "bonded_neighbours_Å": {"Ga16": "Sb4 2.66, Sb14 2.69, Sb13 2.69, Sb28 2.69"}, "bader_charges_e": {"Ga16": 0.37}, "gap_eV": {"r²SCAN+rVV10": 1.3, "HSE06-D3(BJ)": 1.6}, "band_edges_from_the_vacuum_eV": {"r²SCAN+rVV10": {"highest_filled": -4.91, "lowest_empty": -3.61}, "HSE06-D3(BJ)": {"highest_filled": -5.02, "lowest_empty": -3.43}}, "dipole_e_Å": 0.24, "positions_Å": "Sb4 2.31 4.39 25.92; Sb13 0.10 1.62 23.46; Sb14 4.51 1.63 23.46; Ga16 2.30 3.17 23.55; Sb28 2.30 4.70 21.34"}, {"state": "Ga in the third atomic layer", "formula": "GaIn₅₃Sb₅₄H₁₂", "forms_relaxed_by_dft": 1, "bonded_neighbours_Å": {"Ga32": "Sb44 2.67, Sb20 2.68, Sb29 2.69, Sb28 2.69"}, "bader_charges_e": {"Ga32": 0.39}, "gap_eV": {"r²SCAN+rVV10": 1.26, "HSE06-D3(BJ)": 1.57}, "band_edges_from_the_vacuum_eV": {"r²SCAN+rVV10": {"highest_filled": -4.92, "lowest_empty": -3.65}, "HSE06-D3(BJ)": {"highest_filled": -5.03, "lowest_empty": -3.46}}, "dipole_e_Å": 0.23, "positions_Å": "Sb20 4.61 7.99 23.34; Sb28 2.41 4.85 21.26; Sb29 6.81 4.85 21.26; Ga32 4.61 6.41 21.18; Sb44 4.61 7.96 19.01"}, {"state": "Ga in the fourth atomic layer", "formula": "GaIn₅₃Sb₅₄H₁₂", "forms_relaxed_by_dft": 1, "bonded_neighbours_Å": {"Ga40": "Sb28 2.68, Sb37 2.68, Sb38 2.68, Sb52 2.68"}, "bader_charges_e": {"Ga40": 0.4}, "gap_eV": {"r²SCAN+rVV10": 1.29, "HSE06-D3(BJ)": 1.59}, "band_edges_from_the_vacuum_eV": {"r²SCAN+rVV10": {"highest_filled": -4.91, "lowest_empty": -3.63}, "HSE06-D3(BJ)": {"highest_filled": -5.03, "lowest_empty": -3.44}}, "dipole_e_Å": 0.24, "positions_Å": "Sb28 2.30 4.68 21.13; Sb37 0.11 1.61 18.90; Sb38 4.50 1.61 18.90; Ga40 2.31 3.15 18.93; Sb52 2.31 4.69 16.73"}, {"state": "Ga in the sixth atomic layer", "formula": "GaIn₅₃Sb₅₄H₁₂", "forms_relaxed_by_dft": 1, "bonded_neighbours_Å": {"Ga64": "Sb61 2.68, Sb62 2.68, Sb52 2.68, Sb76 2.69"}, "bader_charges_e": {"Ga64": 0.41}, "gap_eV": {"r²SCAN+rVV10": 1.29, "HSE06-D3(BJ)": 1.59}, "band_edges_from_the_vacuum_eV": {"r²SCAN+rVV10": {"highest_filled": -4.92, "lowest_empty": -3.62}, "HSE06-D3(BJ)": {"highest_filled": -5.03, "lowest_empty": -3.43}}, "dipole_e_Å": 0.24, "positions_Å": "Sb52 2.31 4.69 16.49; Sb61 0.11 1.61 14.32; Sb62 4.50 1.61 14.32; Ga64 2.31 3.15 14.29; Sb76 2.31 4.69 12.09"}]}, "run_times": ["r²SCAN+rVV10 relaxation in our DFT code, with the learned potential PET-MAD choosing the steps, 5 runs (120 atoms): 202 to 697 s each on 16 vCPUs (AMD EPYC, Intel Xeon).", "r²SCAN+rVV10 single point in our DFT code, with a search for lower electronic states, 5 runs (120 atoms): 291 to 1,003 s each on 16 vCPUs (AMD EPYC, Intel Xeon).", "rev-vdW-DF2 single point in our DFT code, with a search for lower electronic states, 5 runs (120 atoms): 187 to 396 s each on 16 vCPUs (AMD EPYC, Intel Xeon).", "RPBE single point in our DFT code, with a search for lower electronic states, 5 runs (120 atoms): 225 to 729 s each on 16 vCPUs (AMD EPYC, AMD EPYC 9755, Intel Xeon).", "HSE06-D3(BJ) single point in our DFT code, with a search for lower electronic states, 5 runs (120 atoms): 1,037 to 5,765 s each on 32 vCPUs (AMD EPYC, Intel Xeon).", "ωB97M-V single point in our DFT code, with a search for lower electronic states, 5 runs (120 atoms): 4,900 to 13,434 s each on 32 vCPUs (AMD EPYC, Intel Xeon)."]}